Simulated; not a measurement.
{"formula": "Ce(AsO4)F", "space_group": "Pnma", "property": "Seebeck coefficient against doping and temperature", "of": {"carriers": "holes"}, "method": {"name": "Boltzmann equation at a constant relaxation time, on HSE06's bands with spin–orbit coupling, as our own script fitted them to its levels and r²SCAN's", "program": "The DFT code and BoltzTraP2 26.3.1", "known_error": "In our only tests with gaps over 1 eV in r²SCAN, on three oxides and TiCoSb, whose gaps reach 2.2 eV, it fell short of all 14 measured coefficients, typically by a third."}, "notes": ["BoltzTraP2 interpolated the bands from 62 k-points that symmetry leaves distinct, and misses further points near the edges by about 1 meV.", "Each mass is that of one parabolic band with as many holes and the same conductivity or Seebeck coefficient.", "The values without an axis are for grains of all orientations side by side.", "While one sign of carrier conducts, the coefficient depends on how the relaxation time changes with energy, and not on its length. The second set of values has scattering in proportion to the density of states, which in doped crystals missed measurements by more, nearly always falling short, and sometimes had the wrong sign.", "Doping only moves the Fermi level in the static crystal's bands, which is crude at 10²¹ per cm³. Phonon drag and polarons are left out, and whether the crystal can be so doped or so heated isn't calculated.", "The remaining notes are on the crystal's structure and ground state.", "The gap in r²SCAN is typically 20 to 30% too narrow, by our tests."], "caution": "Some of these results are doubtful; see the notes after them.", "structure": {"cell": {"a": 8.727, "b": 7.115, "c": 6.642}, "sites": [["Ce", "4c", 0.0462, 0.25, 0.1487], ["As", "4c", 0.3975, 0.25, 0.8238], ["O", "4c", 0.0213, 0.25, 0.4843], ["O", "4c", 0.2154, 0.25, 0.8995], ["O", "8d", 0.0703, 0.5679, 0.1639], ["F", "4c", 0.2923, 0.25, 0.2984]], "relaxed_in": "r²SCAN", "starting_structure": "a measured one from the Crystallography Open Database"}, "values": {"net_doping_per_cm3": [1e+18, 1e+19, 1e+20, 1e+21], "seebeck_coefficient_microvolt_per_K": {"300 K": [620, 423, 231, 79], "600 K": [721, 523, 327, 148], "900 K": [788, 589, 392, 203]}, "seebeck_coefficient_with_scattering_by_density_of_states_microvolt_per_K": {"300 K": [559, 362, 173, 23], "600 K": [654, 456, 260, 76], "900 K": [719, 521, 323, 131]}, "seebeck_coefficient_by_axis_microvolt_per_K": {"a": {"300 K": [618, 420, 228, 74], "600 K": [713, 515, 319, 137], "900 K": [774, 576, 379, 188]}, "b": {"300 K": [622, 424, 232, 81], "600 K": [728, 530, 334, 158], "900 K": [806, 608, 411, 225]}, "c": {"300 K": [624, 427, 236, 86], "600 K": [728, 530, 334, 155], "900 K": [792, 594, 396, 206]}}, "conductivity_over_relaxation_time_1e18_per_ohm_m_s": {"300 K": [0.0097, 0.097, 0.95, 7.3], "600 K": [0.0063, 0.063, 0.61, 4.8], "900 K": [0.0037, 0.037, 0.37, 3.1]}, "conductivity_over_relaxation_time_by_axis_1e18_per_ohm_m_s": {"a": {"300 K": [0.014, 0.14, 1.4, 10], "600 K": [0.0089, 0.089, 0.87, 6.6], "900 K": [0.0051, 0.05, 0.5, 4.1]}, "b": {"300 K": [0.0071, 0.071, 0.69, 5.4], "600 K": [0.0047, 0.047, 0.46, 3.7], "900 K": [0.0029, 0.029, 0.29, 2.5]}, "c": {"300 K": [0.0077, 0.077, 0.75, 6.2], "600 K": [0.0052, 0.052, 0.51, 4.1], "900 K": [0.0032, 0.032, 0.31, 2.7]}}, "fermi_level_below_the_valence_band_top_eV": {"300 K": [-0.12, -0.06, 0.0, 0.11], "600 K": [-0.32, -0.2, -0.08, 0.06], "900 K": [-0.55, -0.37, -0.19, 0.0]}, "conductivity_mass_in_electron_masses": {"300 K": [2.9, 2.9, 3.0, 3.8], "600 K": [4.5, 4.5, 4.6, 5.9], "900 K": [7.5, 7.6, 7.7, 9.0]}, "seebeck_mass_in_electron_masses": {"300 K": [2.7, 2.7, 2.7, 2.8], "600 K": [2.9, 2.9, 2.9, 3.0], "900 K": [3.3, 3.3, 3.3, 3.3]}, "highest_power_factor_over_relaxation_time_1e10_W_per_m_K2_s": {"300 K": 6.0, "600 K": 11, "900 K": 13}, "doping_at_that_power_factor_per_cm3": {"300 K": 3e+20, "600 K": 7e+20, "900 K": 1e+21}, "seebeck_coefficient_at_that_power_factor_microvolt_per_K": {"300 K": 148, "600 K": 177, "900 K": 203}, "gap_of_these_bands_eV": 3.17}, "ground_state": {"method": "r²SCAN", "program": "dft", "energy_above_hull_meV_per_atom": 0, "magnetic_order": "none"}, "notes_on_the_results": {"notes": ["The bands are r²SCAN's, corrected by a fit to HSE06's own levels at 36 k-points. Near the edges the fit misses a point that is left out of it by about 4 meV, on average.", "The bands have a gap of 3.17 eV, against a gap of 1.74 eV in r²SCAN with spin–orbit coupling. HSE06 places f bands only roughly, so these results would be unreliable if the narrow f bands of Ce lay near a band edge, which this calculation doesn't tell.", "Within 0.3 eV of their top, the valence bands have maxima at Γ (one valley), at the zone-boundary point k = (0.5, 0, 0.5) (one valley, 0.17 eV lower), at the zone-boundary point k = (0.5, 0.5, 0) (one valley, shared by 2 bands, 0.22 eV lower) and at the zone-boundary point k = (0, 0.5, 0.5) (one valley, 0.26 eV lower). Here k is in the reciprocal axes of the conventional cell. Near the conduction band's bottom the fit misses one of HSE06's own levels by 76 meV. Valleys with a barrier of under 15 meV between them count as one.", "The highest power factor is sought among the dopings of 10¹⁷ to 10²¹ per cm³ that give the coefficient the carriers' own sign, and leave the Fermi level within 0.5 eV of the gap. At 900 K it is still rising at one of those limits."]}, "run_times": {"this_property": ["r²SCAN+SOC single point with band energies, 4 runs (28 atoms, 24 k-points): from 24 s (bands at 6 k-points) to 51 s (bands at 26 k-points) on 16 vCPUs, summing to 2.1 min.", "Gaussian-process model of a hybrid's correction to the bands, 3 runs: 1 to 2 s each on 4 vCPUs (AMD EPYC), summing to 5 s.", "HSE06+SOC single point with band energies, 5 runs (28 atoms, 12 k-points, bands at 6 k-points, light settings): 8.1 to 15 min each on 32 vCPUs (Intel Xeon), summing to 53 min.", "BoltzTraP2, band interpolation and Boltzmann transport (28 atoms, 48 bands, 62 irreducible k-points): 5 s on 4 vCPUs (AMD EPYC).", "BoltzTraP2, band interpolation and search for valleys (28 atoms, 48 bands, 62 irreducible k-points): 2 s on 4 vCPUs (AMD EPYC).", "Together these used 29 vCPU-hours."]}}